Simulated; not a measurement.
{"formula": "Th4GeTe4", "space_group": "C2/m", "property": "Bader charges", "method": {"name": "r²SCAN+rVV10, with Bader's analysis of the density", "program": "our DFT code", "known_error": "In our tests on over 100 crystals, our DFT code's and VASP's mean charges of an element differed by 0.01 e in the median, and by about 0.3 e at most, in perchlorates, where our DFT code's match a calculation with all the electrons."}, "notes": ["Sites are numbered by element in the order of the structure's list, and are given only where an element's atoms differ by 0.05 e or more.", "A Bader charge is not an oxidation state: in a salt it's usually smaller, and in an alloy it also counts how the atoms share the space.", "Our own script averages the atoms' charges, and gives any maximum of the density on a bond between two like atoms of a non-metal or metalloid to those atoms.", "Electrons between the atoms, as in an electride, count as an atom's unless the density has a maximum there.", "The values leave out spin–orbit coupling."], "structure": {"cell": {"a": 14.54, "b": 4.372, "c": 10.831, "beta": 120.17}, "sites": [["Th", "4i", 0.1887, 0, 0.2831], ["Th", "4i", 0.4081, 0, 0.0871], ["Ge", "2a", 0, 0, 0], ["Te", "4i", 0.1845, 0, 0.7848], ["Te", "4i", 0.4006, 0, 0.5913]], "relaxed_in": "r²SCAN+rVV10", "starting_structure": "a calculated one from the Alexandria database"}, "values": {"mean_charges_e": {"Th": 1.73, "Ge": -2.09, "Te": -1.21}, "charges_of_unlike_sites_e": {"Th1": 1.77, "Th2": 1.69, "Te1": -1.28, "Te2": -1.14}, "mean_basin_volumes_Å3": {"Th": 25.2, "Ge": 30.8, "Te": 41.5}}, "ground_state": {"method": "r²SCAN+rVV10", "program": "our DFT code", "energy_above_hull_meV_per_atom": 4, "magnetic_order": "none"}, "run_times": {"this_property": ["Our DFT code, r²SCAN+rVV10 single point with Bader charges (9 atoms, 300 k-points): 16 s on 16 vCPUs (Intel Xeon)."]}}